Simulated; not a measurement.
{"formula": "Ti4ZnInN2", "space_group": "P-6m2", "property": "relaxed structure and formation energy", "method": {"name": "r²SCAN", "program": "dft", "known_error": "On compounds other than oxides and halides in our tests, it missed measured formation enthalpies by 0.06 eV per atom and volumes by 1.6% on average. Its competing phases and elements may have used any of our builds. Put on one zero, their energies agreed within 0.13 meV per atom in nine of ten, but about one magnetic run in fifty ended in another state."}, "notes": ["A learned potential took the relaxation's first steps, and DFT finished it. No distortion of lower symmetry was looked for, except any that an order of spins or orbitals brings, so the crystal may be unstable against one.", "The hull is built from a list of measured and predicted phases of these elements, in the same method. Most of those were relaxed by a learned potential and then loosely by DFT, which in a few left the potential's cell as it was.", "In our tests the cohesive energies of 22 transition metals missed by 0.4 eV per atom on average, and a compound carries its elements' errors in proportion.", "The states at the Fermi level are averaged over about 0.1 eV.", "A label such as Ti1 counts that element's sites, in the structure's order.", "Our list of phases has no other structure of this formula, so none was compared."], "values": {"formation_energy_eV_per_atom": -1.176, "energy_above_hull_meV_per_atom": 18, "cohesive_energy_eV_per_atom": 5.2, "band_gap_eV": 0.0, "states_at_fermi_level_per_eV_per_atom": 0.49, "unenhanced_sommerfeld_coefficient_mJ_per_K2_per_mol_of_atoms": 1.16, "density_g_per_cm3": 6.08, "volume_Å3_per_atom": 13.65, "magnetic_order": "none", "dimensions_of_bonding": 3, "is_polar": false, "nearest_neighbours_Å": {"Ti–N": 2.08, "Ti–Zn": 2.8, "Ti–In": 2.97}, "neighbours": {"Ti1": "3 N at 2.08 Å, 9 Ti (3 at 2.84 and 6 at 3.05 Å) and 3 In at 2.97 Å", "Ti2": "3 N at 2.08 Å, 3 Zn at 2.80 Å and 9 Ti (3 at 2.84 and 6 at 3.05 Å)", "Zn": "6 Ti at 2.80 Å and 6 Zn at 3.05 Å [anticuboctahedron]", "In": "6 Ti at 2.97 Å and 6 In at 3.05 Å [anticuboctahedron]", "N": "6 Ti at 2.08 Å [NTi₆ octahedron, angles 86 to 94°]"}, "lowest_mixture_of_other_formulas": [{"formula": "Ti2InN", "space_group": "P6_3/mmc", "share_of_atoms": 0.5, "formation_energy_eV_per_atom": -1.21, "structure_is_from": "the Materials Project"}, {"formula": "Ti2ZnN", "space_group": "Cmcm", "share_of_atoms": 0.5, "formation_energy_eV_per_atom": -1.177, "structure_is_from": "the Materials Project"}], "energy_above_that_mixture_meV_per_atom": 18}, "structure": {"cell": {"a": 3.045, "c": 13.604}, "sites": [["Ti", "2g", 0, 0, 0.3238], ["Ti", "2h", "1/3", "2/3", 0.1601], ["Zn", "1a", 0, 0, 0], ["In", "1d", "1/3", "2/3", 0.5], ["N", "2i", "2/3", "1/3", 0.2415]], "relaxed_in": "r²SCAN", "before_relaxation": {"source": "a calculated one from the Open Quantum Materials Database", "space_group": "P-6m2", "cell": {"a": 3.056, "c": 13.627}, "sites": [["Ti", "2g", 0, 0, 0.3239], ["Ti", "2h", "1/3", "2/3", 0.1601], ["Zn", "1a", 0, 0, 0], ["In", "1d", "1/3", "2/3", 0.5], ["N", "2i", "2/3", "1/3", 0.2417]]}}, "notes_on_the_results": {"notes": ["Through its 3 N, each Ti shares edges with 3 Ti, and corners with 9 Ti (Ti–N–Ti 94 to 180°). That count leaves out Zn and In.", "The formation energy is relative to ω-Ti (lower in r²SCAN than its usual form), hcp Zn, tetragonal In and N₂ molecules.", "No lower state came from starting with parallel or opposed spins."]}, "run_times": {"relaxation_and_ground_state": ["The learned potential PET-MAD, first guess at the structure, which DFT may not use (8 atoms): 13 s on 4 vCPUs (AMD EPYC).", "r²SCAN single point, 10 runs (8 atoms): from 6 s (432 k-points, light settings) to 22 s (432 k-points, spin-polarised, light settings) on 4 vCPUs (AMD EPYC), summing to 2.5 min.", "r²SCAN single point, 2 runs (16 atoms, spin-polarised, light settings): 12 s (216 k-points) and 17 s (288 k-points) on 16 vCPUs (AMD EPYC).", "r²SCAN relaxation (8 atoms, 432 k-points, 5 steps): 17 s on 4 vCPUs (AMD EPYC).", "r²SCAN relaxation (8 atoms, 1,024 k-points, 4 steps): 10 s on 16 vCPUs (AMD EPYC).", "r²SCAN single point with band energies (8 atoms, 507 k-points, bands at 174 k-points): 24 s on 4 vCPUs (AMD EPYC).", "Together these used 24 vCPU-minutes."]}}